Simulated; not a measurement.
{"formula": "SiC", "space_group": "F-43m", "property": "the electronic and static permittivities, Born charges and optical vibrations at Γ", "method": {"name": "the dielectric response, starting from the crystal as relaxed in PBEsol", "program": "our DFT code", "run_in": "PBEsol", "as_run": ["Our DFT code calculated the response to a field and the vibrations at Γ by perturbation theory in PBEsol, for the relaxed crystal. The k-mesh may be coarse for the vibrations. It wasn't refined further, since a small error in their forces would change the static permittivity by under 4%."], "by_quantity": ["birefringence: PBEsol, of the electrons alone, at long wavelengths; in size", "refractive index: PBEsol, of the electrons alone, at long wavelengths"], "in_general": "Perturbation theory gives the electronic permittivity and, except in most magnets, the Born charges. Where it can't take the ground state's functional, another stands in. Harmonic vibrations give the ions' part. Against measurements, r²SCAN's electronic permittivity was typically 5% off (HSE06's 2%), at worst 31% high or 66% low, and the top frequency 3%. Across 120 crystals, r²SCAN's static permittivity was typically 4% off below 20, and 21% above. Our DFT code gives the electrons' response and force constants. A repeat uses VASP. Our own scripts take slopes where runs give only forces or Berry phases, impose symmetry and sum rules, find the modes, and apply Gonze and Lee's formulas."}, "caution": "Some of these results are doubtful; see the notes after them.", "values": {"electronic_permittivity": 7.06, "static_permittivity": 10.4, "refractive_index": 2.657, "birefringence": 0, "lowest_optical_vibration_at_Γ_in_cm⁻¹": 787, "highest_vibration_at_Γ_without_the_longitudinal_shift_in_cm⁻¹": 787, "highest_vibration_at_Γ_with_the_longitudinal_shift_in_cm⁻¹": 957}, "structure": {"cell": {"a": 4.357}, "sites": [["Si", "4a", 0, 0, 0], ["C", "4c", 0.25, 0.25, 0.25]], "relaxed_in": "PBEsol", "starting_structure": "a measured one from the Crystallography Open Database"}, "notes_on_the_results": {"notes": ["Our DFT code calculated the response to a field and the vibrations at Γ by perturbation theory in PBEsol, for the relaxed crystal. The k-mesh may be coarse for the vibrations. It wasn't refined further, since a small error in their forces would change the static permittivity by under 4%.", "Electronic permittivity ε∞, with the ions held: 7.06. Well below the gap and above the vibrations, the mean gives a refractive index of 2.657.", "Born charges in e, as means over directions: Si +2.72, C −2.72.", "Static permittivity, with the ions free and the cell held: 10.4. The ions' part comes from the vibration at 787 cm⁻¹, whose kinetic energy is 70% C and 30% Si.", "Optical vibrations at Γ, without the longitudinal shift, in cm⁻¹: 787* (×3). Those marked * are infrared-active. With the field that a long polar wave brings, the highest frequency in any direction is 957 cm⁻¹."]}, "run_times": {"this_calculation": ["Our DFT code, PBEsol DFPT Γ-point phonons, permittivity and Born charges with their ground state (2 atoms, 432 k-points, 576-point k-mesh for the field's response in a reduced basis): 5 s on 4 vCPUs (Intel Xeon)."]}}